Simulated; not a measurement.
{"formula": "BaPuF6", "space_group": "R-3m", "property": "orbital make-up of the electronic states", "method": {"name": "r²SCAN+U (U = 1 eV on Pu), with Löwdin's projections of the states", "program": "dft", "known_error": "We haven't tested it with a U on an f shell, and without a U another choice of orbitals often changes a share by 10 to 60% of itself, and typically moves a centre by 0.1 eV, or by 0.3 for an early metal's d and 0.7 for a metal's p."}, "notes": ["The DFT code projects the states on free atoms' orbitals, made orthogonal by Löwdin's method, and our own script averages over energy, so counts and shares are approximate.", "A shell's centre is the mean energy of the middle 80% of its filled states, over all its element's atoms, and its marks are the means around their 10% and 90% points. Its count includes its share of the bonds, so a formally empty shell has one too.", "What a shell has below the lowest energy that is counted, as in the 2s bands of N, O and F, is left out, so its count can be short.", "Energies are from the valence-band top, and states are counted down to −12 eV, or −17 for Ba 5p. A shell may have gaps between its marks, so its centre is a mean and needn't be a level. Weight in a distant band can pull a mark far out, and the centre too.", "The U lowers the filled states of the shell that it acts on and raises the empty ones, so these figures depend on its size.", "In reality the 5f states of Pu are much changed by spin–orbit coupling and by correlation, which are left out, so their figures are only a rough guide.", "The shares of the highest filled and the lowest empty state are means over any states that are degenerate with them. Those within 0.3 eV can differ, since a flatter band nearby can outweigh that state.", "The rest of the states lies in shells that aren't named, such as most elements' outer s, or in no orbital, as between the atoms. Most metals' empty p shells aren't projected on, so their neighbours' counts and shares take in part of that weight.", "The empty d shell of Ba is projected on for the shares, and not for the counts.", "The d shells of Ba and Pu are wide enough to take in part of the neighbours' states, so their weight in the filled states can be too high.", "These states are calculated without spin–orbit coupling, which would split Ba 5p.", "The remaining notes are on the crystal's structure and ground state.", "r²SCAN+U can choose the wrong magnetic order, or give one to a crystal that really has none."], "caution": "The crystal's structure or ground state is in some doubt; see the notes after the results.", "structure": {"cell": {"a": 6.591, "c": 17.151}, "sites": [["Ba", "3a", 0, 0, 0], ["Pu", "3b", 0, 0, 0.5], ["F", "18h", 0.1509, 0.8491, 0.5765]], "relaxed_in": "r²SCAN+U (U = 1 eV on Pu)", "starting_structure": "a calculated one from the Alexandria database"}, "values": {"filled_shells": {"Ba 5p": {"electrons_per_atom": 5.9, "centre_eV": -10.06, "lower_mark_eV": -10.1, "upper_mark_eV": -8.8}, "Pu 6d": {"electrons_per_atom": 1.1, "centre_eV": -3.53, "lower_mark_eV": -4.2, "upper_mark_eV": -3.3}, "Pu 5f": {"electrons_per_atom": 4.6, "centre_eV": -1.19, "lower_mark_eV": -3.3, "upper_mark_eV": -0.1}, "F 2p": {"electrons_per_atom": 5.6, "centre_eV": -2.95, "lower_mark_eV": -3.9, "upper_mark_eV": -2.3}}, "shares_within_0.3_eV_of_the_valence_band_top_percent": {"Pu 5f": 79, "F 2p": 18, "the rest": 3}, "shares_within_0.3_eV_of_the_conduction_band_bottom_percent": {"Pu 5f": 92, "F 2p": 6, "the rest": 2}, "shares_of_the_highest_filled_state_percent": {"Pu 5f": 77, "F 2p": 20, "the rest": 3}, "shares_of_the_lowest_empty_state_percent": {"Pu 5f": 93, "F 2p": 5, "the rest": 2}, "other_spins_edge_below_the_valence_band_top_eV": 2.05, "other_spins_edge_above_the_conduction_band_bottom_eV": 0.98, "top_and_bottom_have_opposite_spins": false}, "ground_state": {"method": "r²SCAN+U", "program": "dft", "energy_above_hull_meV_per_atom": 108, "magnetic_order": "ferromagnetic", "kind_of_order_is_decided_in_this_method": false}, "notes_on_the_results": {"notes": ["The highest energy at which Ba 5p holds most of the states is −9.96 eV, and the next band begins 5.50 eV above that.", "The remaining notes are on the crystal's structure and ground state.", "The crystal's relaxation began in space group Fm-3m with 8 atoms in the primitive cell, and didn't keep that symmetry.", "The crystal lies 108 meV per atom above another structure of this formula, one from our own calculations in space group Cmme.", "The ground state's moments on plutonium are the spins alone, without the orbital moments that spin–orbit coupling brings. The real moments on plutonium, and their order, may be quite different, or they may vanish.", "The magnetic order is undecided, since the lowest states are too close to rank with confidence.", "The electrons with a U may settle in several states, and this is the lowest that a search found in this cell. An order of f orbitals can distort a crystal far more here than it really does."]}, "run_times": {"this_property": ["r²SCAN+U single point with density of states, 2 runs (8 atoms, 5×5×5 k-mesh, 10×10×10 k-mesh for the density of states, spin-polarised): 34 to 39 s each on 16 vCPUs (Intel Xeon).", "Of these, the runs added for the analysis of the shells (methods run: r²SCAN+U) used 9.1 vCPU-minutes.", "Of these, the runs added for the analysis of the band edges (methods run: r²SCAN+U) used 10 vCPU-minutes.", "A calculation may also rest on runs that weren't added for it."]}}